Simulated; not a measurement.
{"formula": "BF3", "space_group": "P2_1/c", "property": "effective masses", "method": {"name": "r²SCAN+rVV10 without spin–orbit coupling or phonons, as the bare bands' conductivity masses, averaged over each edge's carriers at 300 K", "program": "The DFT code and BoltzTraP2 26.3.1"}, "notes": ["A carrier's mass is the harmonic mean over directions.", "The distance to the next band is the least at one k-point, among the states within 0.1 eV of the edge.", "Values are capped at 50 mₑ. A heavier mass is only rough, and the interpolation's noise can make it far too light.", "Coordinates of k are in the reciprocal axes of the conventional cell.", "The remaining notes are on the crystal's structure and ground state.", "In a crystal of molecules, the gap in r²SCAN+rVV10 was typically 35 to 45% narrower than by G₀W₀ in our tests."], "caution": "Some of these results are doubtful; see the notes after them.", "structure": {"cell": {"a": 4.441, "b": 13.515, "c": 6.96, "beta": 106.91}, "sites": [["B", "4e", -0.0015, 0.1155, 0.2371], ["B", "4e", 0.3516, 0.6356, 0.7837], ["F", "4e", 0.0575, 0.1178, 0.0621], ["F", "4e", 0.2657, 0.578, 0.2483], ["F", "4e", 0.2074, 0.1516, 0.3971], ["F", "4e", 0.2288, 0.7165, 0.8364], ["F", "4e", 0.2577, 0.549, 0.8315], ["F", "4e", 0.4382, 0.1419, 0.8137]], "relaxed_in": "r²SCAN+rVV10", "starting_structure": "a measured one from the Crystallography Open Database"}, "values": {"electron_mass_mₑ": 0.66, "electron_masses_by_direction_mₑ": {"at 6° from [101]": 0.63, "along b": 0.64, "at 20° from [10−1]": 0.7}, "electron_density_of_states_mass_mₑ": 0.65, "effective_density_of_conduction_states_at_300_K_per_cm3": 1.3e+19, "conduction_bottom_at": "Γ", "distance_to_the_next_conduction_band_eV": 0.6, "hole_mass_mₑ": 15, "hole_masses_by_direction_mₑ": {"at 9° from a": 7.3, "at 9° from the normal to the ab plane": 21, "along b": "over 50"}, "hole_density_of_states_mass_mₑ": 16, "effective_density_of_valence_states_at_300_K_per_cm3": 1.6e+21, "valence_top_at": "near k = (0.45, 0, −0.43)", "distance_to_the_next_valence_band_eV": 0.0}, "ground_state": {"method": "r²SCAN+rVV10", "program": "dft", "energy_above_hull_meV_per_atom": 0, "magnetic_order": "none"}, "notes_on_the_results": {"notes": ["Holes, whose edge lies at a point near k = (0.45, 0, −0.43): 7.29 mₑ at 9° from a, 21.1 at 9° from the normal to the ab plane and 65 along b, with a harmonic mean of 15.0. Their density-of-states mass, with all bands and valleys, is 15.9 mₑ. At the edge's own wavevector, the next band lies 0.02 eV lower. Among the states within 0.1 eV of the edge, that vertical distance falls to zero.", "The remaining notes are on the crystal's structure and ground state.", "The crystal's relaxation moved far from the starting structure.", "Its volume ends 16% smaller and its cell's a ends 7% shorter than in the measured structure from which it began. The calculation leaves out thermal and zero-point expansion."], "on_the_method": {"known_error": "We have no test on crystals of molecules or on bands as narrow as its holes', whose masses depend strongly on the functional, and whose real carriers often hop as small polarons."}}, "run_times": {"this_property": ["r²SCAN+rVV10 single point with band energies, 6 runs (32 atoms, 24 k-points): from 11 s (bands at 54 k-points) to 28 s (bands at 320 k-points) on 16 vCPUs (AMD EPYC), summing to 2.0 min.", "BoltzTraP2, band interpolation and Boltzmann transport (32 atoms, 10 bands, 511 irreducible k-points): 21 s on 4 vCPUs (AMD EPYC).", "Together these used 34 vCPU-minutes."]}}